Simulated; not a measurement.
{"formula": "AlO(OH)", "space_group": "Pmn2_1", "property": "lattice thermal conductivity", "of": {"temperature_K": 300}, "method": {"name": "the phonons' Boltzmann equation with three-phonon, four-phonon and isotope scattering, and wave-like tunnelling between branches, on forces from r²SCAN", "program": "The DFT code, phono3py 4.13 and FourPhonon 1.3, with our own scripts for the force constants", "known_error": "In our test of r²SCAN near 300 K on 44 crystals that are bonded in three dimensions, it lay typically 13% above single crystals' measured values and 50% above polycrystals', and one in ten was off by a factor of 2. None of those was a metal or a magnet, or held hydrogen."}, "notes": ["The conductivity is a mean over directions, for the perfect lattice as it is at 0 K, whether or not that survives to this temperature.", "The force constants were fitted to the forces in 178 randomly displaced supercells, with Born charges found by perturbation theory with r²SCAN.", "The strongest bonds set the cubic forces' share, which says little of a loosely held atom.", "The carriers' medians are weighted by the heat that each mode carries, and that of the free path needn't be the product of the other two. These medians follow whichever modes still carry the heat, so more scattering can raise them.", "Branches are counted from the lowest at each wavevector.", "The phonons' mesh has 1,215 wavevectors, and a listed mode's share of the heat is that of all its equivalent wavevectors together. The modes nearest Γ also stand for the longer waves that the mesh misses, so their shares, and those of the lowest frequencies, depend on the mesh.", "Tunnelling between branches is in the conductivity, and is left out of the shares of the heat and of the medians.", "The grains' walls are taken to scatter every phonon. The values by axis within one grain include tunnelling.", "The crystal is taken as perfectly ordered, and any mixing of its elements on one kind of site, as in a solid solution, would usually lower the conductivity, and greatly if their masses differ widely.", "Hydrogen's zero-point motion is large, and its effect on the force constants is left out. In our test, r²SCAN gave LiH 1.5 times its measured conductivity, and NaH 3 times a pressed pellet's.", "An element's sites are numbered in the order in which the structure lists them.", "Wavevectors q are in the reciprocal axes of the conventional cell.", "The remaining notes are on the crystal's structure and ground state.", "The measured crystal that matches it was made under high pressure, and may be only metastable at normal pressure.", "A real form can lie above another if it is made at high pressure or temperature. DFT can also misrank two forms, as r²SCAN puts rutile above anatase, and hcp Co above bcc.", "The gap in r²SCAN is typically 20 to 30% too narrow, by our tests."], "structure": {"cell": {"a": 2.832, "b": 4.226, "c": 4.715}, "sites": [["Al", "2a", 0, 0.2235, 0], ["O", "2a", 0, 0.0008, 0.3413], ["O", "2a", 0, 0.5009, 0.6454], ["H", "2a", 0, 0.3068, 0.5176]], "relaxed_in": "r²SCAN", "starting_structure": "a measured one from the Crystallography Open Database"}, "values": {"conductivity_W_per_m_K": 29, "conductivity_by_axis_W_per_m_K": {"a": 40, "b": 22, "c": 25}, "isotopically_pure_conductivity_W_per_m_K": 29, "conductivity_in_100_nm_grains_W_per_m_K": 21, "conductivity_by_axis_within_one_100_nm_grain_W_per_m_K": {"a": 30, "b": 16, "c": 18}, "frequency_below_which_heat_is_carried_in_100_nm_grains_cm-1": {"50%": 239, "90%": 445}, "percent_of_heat_by_the_lowest_three_branches_in_100_nm_grains": 65, "lattice_thermal_diffusivity_mm2_per_s": 9.7, "isochoric_heat_capacity_MJ_per_m3_K": 3.01, "heat_carriers": {"median_free_path_nm": 25, "median_speed_km_per_s": 5.5, "median_lifetime_ps": 4.5, "percent_of_heat_capacity_that_carries_half_the_heat": 4.0}, "frequency_below_which_heat_is_carried_cm-1": {"50%": 207, "90%": 412}, "percent_of_heat_by_frequency_cm-1": {"0 to 50": 4, "50 to 100": 16, "100 to 150": 13, "150 to 200": 16, "200 to 250": 14, "250 to 300": 13, "300 to 350": 9, "350 to 400": 5, "400 to 450": 4, "450 to 500": 3, "over 500": 4}, "percent_of_heat_by_branch": {"1": 26, "2": 24, "3": 22, "4": 9, "5": 5, "6": 3, "7 to 24": 11}, "modes_that_carry_the_most_heat": [{"branch": 3, "at": "q = (1/15, 0, 0)", "equivalent_wavevectors": 2, "frequency_cm-1": 87, "speed_km_per_s": 11, "lifetime_ps": 27, "percent_of_heat": 2.3}, {"branch": 2, "at": "q = (0, 1/9, 1/9)", "equivalent_wavevectors": 4, "frequency_cm-1": 76, "speed_km_per_s": 6.4, "lifetime_ps": 36, "percent_of_heat": 2.0}, {"branch": 1, "at": "q = (1/15, 1/9, 1/9)", "equivalent_wavevectors": 8, "frequency_cm-1": 89, "speed_km_per_s": 6.1, "lifetime_ps": 17, "percent_of_heat": 1.5}, {"branch": 1, "at": "q = (1/15, 0, 0)", "equivalent_wavevectors": 2, "frequency_cm-1": 48, "speed_km_per_s": 6.1, "lifetime_ps": 55, "percent_of_heat": 1.5}, {"branch": 3, "at": "q = (1/15, 0, 1/9)", "equivalent_wavevectors": 4, "frequency_cm-1": 114, "speed_km_per_s": 10, "lifetime_ps": 11, "percent_of_heat": 1.5}, {"branch": 1, "at": "q = (0, 0, 1/9)", "equivalent_wavevectors": 2, "frequency_cm-1": 47, "speed_km_per_s": 6.0, "lifetime_ps": 47, "percent_of_heat": 1.2}, {"branch": 3, "at": "q = (0, 0, 1/9)", "equivalent_wavevectors": 2, "frequency_cm-1": 82, "speed_km_per_s": 10, "lifetime_ps": 16, "percent_of_heat": 1.2}, {"branch": 3, "at": "q = (1/15, 1/9, 1/9)", "equivalent_wavevectors": 8, "frequency_cm-1": 143, "speed_km_per_s": 9.6, "lifetime_ps": 5.0, "percent_of_heat": 1.1}], "heat_capacity_weighted_anharmonic_linewidth_percent_of_frequency": 0.66, "cubic_forces_at_classical_thermal_displacements_percent_of_harmonic": 13, "four_phonon_percent_of_heat_carrying_phonons_scattering": 5, "tunnelling_percent_of_conductivity": 1}, "measured": ["The measured thermal conductivity of the lattice is 10.9 ± 2.2 W/(m K), at room temperature, by time-domain thermoreflectance, on a polycrystal (Hsieh et al., Geophysical Research Letters, 2020).", "Defects scatter too, so a real sample's value tends to lie below a perfect crystal's."], "ground_state": {"method": "r²SCAN", "program": "dft", "energy_above_hull_meV_per_atom": 26, "magnetic_order": "none"}, "notes_on_the_results": {"notes": ["The conductivity would be 6% higher without four-phonon scattering, and 2% lower in the relaxation-time approximation.", "Our own correction for the longest sound waves, which phono3py's mesh samples poorly, gives 9% of the conductivity.", "By the fitted force constants, the lowest optical mode at Γ is 287 cm⁻¹, moving the atoms mostly along a, with 74% of its kinetic energy on Al and 24% on O (17% on O1); and the lowest mode of the waves that double the cell, at q = (0, 1/2, 0), is 195 cm⁻¹, moving the atoms mostly along a, with 62% of its kinetic energy on Al and 38% on O (35% on O1). A mode can be low because its atoms are heavy, so these shares needn't show which atom is held most loosely.", "A separate calculation of its harmonic spectrum, by frozen waves, found no imaginary mode at its own wavevectors.", "The remaining notes are on the crystal's structure and ground state.", "The crystal lies 26 meV per atom above another structure of this formula, a measured one (COD 9005758) in space group Pnma."]}, "run_times": {"this_property": ["Drawing of randomly displaced supercells: 1 s on 4 vCPUs (AMD EPYC).", "r²SCAN single point, 180 runs: from 6 s (24 atoms, 20 k-points) to 20 s (40 atoms, 15 k-points) on 4 vCPUs (Intel Xeon), summing to 33 min.", "r²SCAN single point, 2 runs (40 atoms, 3×3×3 k-mesh): 6 to 9 s each on 16 vCPUs (Intel Xeon).", "r²SCAN DFPT permittivity and Born charges with their ground state (8 atoms, 144 k-points, further k-points of its own for the field's response): 9 s on 4 vCPUs (Intel Xeon Platinum 8259CL).", "phono3py and FourPhonon, phonon Boltzmann transport with three-phonon scattering and randomly sampled four-phonon processes, after a fit of force constants to given forces (8 atoms, 1,215 three-phonon q-points): 3.0 min on 16 vCPUs (Intel Xeon).", "Together these used 3.1 vCPU-hours."]}}